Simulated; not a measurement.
{"formula": "KLiYF5", "space_group": "P2_1/c", "property": "point defect", "of": {"defect": "F vacancy", "site": ["F", "4e", 0.044, 0.5095, 0.8249]}, "method": {"name": "DD-RSH-CAM supercell at one k-point, with the atoms held where r²SCAN left them after a search in PBEsol, and corrected for its size", "program": "VASP 6.6.1, with our DFT code for the band gap and the permittivities, and pydefect 0.10.1 for the correction", "known_error": "Seven anion vacancies' levels were 0.2 eV from measured ones on average."}, "notes": ["The remaining notes are on the crystal's structure and ground state.", "The gap of a halide in r²SCAN is typically 25 to 35% too narrow, by our tests."], "caution": "Some of these results are doubtful; see the notes after them.", "values": {"host_band_gap_eV": 13.69, "stable_charges": [1, 0, -1], "transition_levels": [{"charges": "+1/0", "above_valence_band_eV": 10.63, "below_conduction_band_eV": 3.06}, {"charges": "0/-1", "above_valence_band_eV": 11.88, "below_conduction_band_eV": 1.81}]}, "structure": {"cell": {"a": 6.447, "b": 11.697, "c": 6.269, "beta": 113.58}, "sites": [["K", "4e", 0.0551, 0.1508, 0.0408], ["Li", "4e", 0.4394, 0.745, 0.5391], ["Y", "4e", 0.3176, 0.5026, 0.18], ["F", "4e", 0.044, 0.5095, 0.8249], ["F", "4e", 0.276, 0.6966, 0.2218], ["F", "4e", 0.2908, 0.175, 0.7834], ["F", "4e", 0.3345, 0.5331, 0.549], ["F", "4e", 0.4619, 0.1058, 0.4627]], "relaxed_in": "r²SCAN", "starting_structure": "a measured one from the Crystallography Open Database"}, "ground_state": {"method": "r²SCAN", "program": "our DFT code", "energy_above_hull_meV_per_atom": 0, "magnetic_order": "none"}, "notes_on_the_results": {"notes": ["Charges from +1 to −1 were calculated, in a supercell of 96 atoms whose images lie 10.6 Å apart. There, at one mean-value k-point, away from Γ, VASP relaxed nine defect structures with PBEsol, and then, with r²SCAN, the best at each charge that the defect held. A relaxation stops, often at its first step in the second functional, once it is predicted to gain under 4 meV more in the first or 8 meV in the second, and that gain is counted. One that runs out of steps may have up to 50 meV left. The size correction (after Kumagai and Oba) uses a static permittivity of 6.5 to 6.7 by axis. Of three sites it is on the one that is lowest at a charge of +1, by 0.09 and 0.14 eV in PBEsol. Its other charges were started only there, and on another site its levels may differ. Of the five sites that F has, only three were calculated.", "VASP then ran DD-RSH-CAM on three of the defect's structures and on the perfect cell, with the atoms held. Those are the states that were stable in r²SCAN or might become so, and the hybrid hasn't tested any other charge. The valence-band top is the perfect cell's highest level, moved by r²SCAN's step from its k-point to the true top, and the gap of 13.7 eV is DD-RSH-CAM's by our DFT code. DD-RSH-CAM's share of exact exchange falls from 100% at short range to 47% at long range, which is the inverse of the crystal's electronic permittivity, and is half way between at 0.3 Å.", "As the Fermi level rises through the gap, the defect's charge goes from +1 to 0, then −1. (+1/0) lies 10.63 eV above the valence-band top and 3.06 eV below the conduction-band bottom. (0/−1) lies 11.88 eV above the valence-band top and 1.81 eV below the conduction-band bottom.", "Counting from the valence-band top, the study from r²SCAN's energies, in HSE06's gap of 9.6 eV, has (+1/0) at 7.37 eV; (0/−1) at 8.71 eV. That puts (+1/0) 2.19 eV and (0/−1) 0.85 eV below HSE06's conduction-band bottom.", "At a charge of +1, its 2 nearest Y (at first 2.22 to 2.32 Å away) move about 0.25 Å outwards, its 2 nearest F (at first 2.49 to 2.67 Å away) move by 0.1 to 0.9 Å inwards, and its 2 nearest K (at first 2.61 to 2.69 Å away) move about 0.05 Å outwards. At a charge of 0, with one unpaired electron and 68% of the atoms' spin on two Y, its 2 nearest Y (at first 2.22 to 2.32 Å away) move by under 0.05 Å on average, its 2 nearest F (at first 2.49 to 2.67 Å away) move about 0.05 Å inwards, and its 2 nearest K (at first 2.61 to 2.69 Å away) move by under 0.05 Å on average. At a charge of −1, its 2 nearest Y (at first 2.22 to 2.32 Å away) move about 0.1 Å inwards, its 2 nearest F (at first 2.49 to 2.67 Å away) move about 0.05 Å outwards, and its 2 nearest K (at first 2.61 to 2.69 Å away) move about 0.05 Å inwards.", "In the study in r²SCAN, the last electron at a charge of −1 is bound hardly more deeply, if at all, than one that traps itself in the perfect crystal, which gains 0.84 eV with its self-interaction avoided. So it may belong or pass to the host, and that charge may not be stable. In our tests on seven alkali halides, DD-RSH-CAM's gap was within 0.45 eV of the measured one in five, and 0.8 and 1.3 eV too wide in the two fluorides. So this gap may be too wide, and levels may lie nearer one edge or both than is given."]}, "run_times": {"this_property": ["Our DFT code, r²SCAN DFPT permittivity and Born charges with their ground state (32 atoms, 24 k-points, further k-points of its own for the field's response): 25 s on 16 vCPUs (AMD EPYC).", "Our DFT code, RPA@r²SCAN dielectric matrix at one q-point with its ground state (32 atoms, 3 k-points, 1,808 empty bands, 150 eV screening cutoff): 2.2 min on 16 vCPUs (Intel Xeon).", "Our DFT code, DD-RSH-CAM single point (32 atoms, 12 k-points): 1.9 min on 16 vCPUs (Intel Xeon).", "Our DFT code, DD-RSH-CAM's screened stand-in single point with band energies (32 atoms, 12 k-points, bands at 3 k-points): 2.2 min on 16 vCPUs (Intel Xeon).", "Our DFT code, r²SCAN single point (32 atoms, 24 k-points): 24 s on 4 vCPUs (Intel Xeon).", "Our DFT code, HSE06 single point with band energies (32 atoms, 12 k-points, bands at 3 k-points): 2.0 min on 16 vCPUs (Intel Xeon).", "Our DFT code, r²SCAN single point with band energies (32 atoms, 48 k-points, bands at 4 k-points): 14 s on 16 vCPUs (Intel Xeon).", "Our DFT code, r²SCAN DFPT Γ-point phonons, permittivity and Born charges with their ground state (32 atoms, 24 k-points, further k-points of its own for the field's response): 87 s on 16 vCPUs (AMD EPYC).", "pydefect, finite-size charge corrections, 10 runs: 2 to 4 s each on 4 vCPUs, summing to 23 s.", "Its runs, timed or not, include those on the perfect crystal, and the semilocal search for the defect's structures."]}}